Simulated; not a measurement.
{"formula": "LaBi3Te6", "space_group": "P2_1/m", "property": "point defect", "of": {"defect": "interstitial H"}, "method": {"name": "HSE06 supercell at one k-point, with the atoms held where r²SCAN+rVV10 left them after a search in PBEsol, and corrected for its size", "program": "VASP 6.6.1, with our DFT code for the band gap and the permittivities, and pydefect 0.10.1 for the correction", "known_error": "Hydrogen's levels were 0.09 eV from measured ones on average in eight semiconductors."}, "notes": ["Charges from +1 to −1 were calculated, in a supercell of 60 atoms whose images lie 13.1 Å apart. There, at one mean-value k-point, away from Γ, VASP relaxed eleven defect structures with PBEsol, and then, with r²SCAN+rVV10, the best at each charge that the defect held. A relaxation stops, often at its first step in the second functional, once it is predicted to gain under 4 meV more in the first or 8 meV in the second, and that gain is counted. One that runs out of steps may have up to 50 meV left. The size correction (after Kumagai and Oba) uses a static permittivity of 25 to 43 by axis.", "Only its likeliest places were calculated, so a lower one may have been missed. Only the nearest neighbours are listed, so longer bonds may be left out.", "The remaining notes are on the crystal's structure and ground state.", "The ground state's band edges weren't searched for again with spin–orbit coupling, so its gap with that may be too wide. The ground state's two gaps alone don't show whether spin–orbit coupling has inverted the bands.", "Without spin–orbit coupling, the gap in r²SCAN+rVV10 of a compound of Pb, Bi or Po can be far wider than the real one, as it is in PbTe and Bi₂Te₃.", "With spin–orbit coupling a gap in r²SCAN+rVV10 is usually too narrow, unless the bands are inverted, so it needn't be nearer the real one than the gap without."], "values": {"host_band_gap_eV": 1.13, "stable_charges": [1, -1], "transition_levels": [{"charges": "+1/-1", "above_valence_band_eV": 0.77, "below_conduction_band_eV": 0.36}]}, "structure": {"cell": {"a": 13.141, "b": 4.403, "c": 13.132, "beta": 110.34}, "sites": [["La", "2e", 0.1959, 0.25, 0.0437], ["Bi", "2e", 0.3423, 0.25, 0.4501], ["Bi", "2e", 0.6028, 0.25, 0.1483], ["Bi", "2e", 0.9598, 0.25, 0.6953], ["Te", "2e", 0.1217, 0.25, 0.4759], ["Te", "2e", 0.2342, 0.25, 0.8005], ["Te", "2e", 0.5626, 0.25, 0.3862], ["Te", "2e", 0.6011, 0.25, 0.9201], ["Te", "2e", 0.7577, 0.25, 0.7478], ["Te", "2e", 0.9721, 0.25, 0.1081]], "relaxed_in": "r²SCAN+rVV10", "starting_structure": "a calculated one from the Alexandria database"}, "ground_state": {"method": "r²SCAN+rVV10", "program": "our DFT code", "energy_above_hull_meV_per_atom": 27, "magnetic_order": "none"}, "notes_on_the_results": {"notes": ["VASP then ran HSE06 on two of the defect's structures and on the perfect cell, with the atoms held. Those are the states that were stable in r²SCAN or might become so, and the hybrid hasn't tested any other charge. The valence-band top is the perfect cell's highest level, moved by r²SCAN's step from its k-point to the true top, and the gap of 1.1 eV is HSE06's by our DFT code. These values leave out spin–orbit coupling, which narrows the ground state's gap by 0.79 eV.", "As the Fermi level rises through the gap, the defect's charge goes from +1 to −1. (+1/−1) lies 0.77 eV above the valence-band top and 0.36 eV below the conduction-band bottom. It takes more than one electron at once (negative U), and there the charge 0 lies 0.35 eV higher by a hydrogen-like estimate.", "Counting from the valence-band top, the study from r²SCAN+rVV10's energies, in the same gap, has (+1/−1) at 0.67 eV.", "At a charge of +1, it has 1 Te at 1.68 Å. At a charge of −1, it has 1 Bi at 1.89 Å, and one Bi atom has moved 1.0 Å towards it."]}, "run_times": {"this_property": ["Our DFT code, r²SCAN single point (20 atoms, 18 k-points): 17 s on 4 vCPUs (AMD EPYC).", "Our DFT code, r²SCAN single point (20 atoms, 56 k-points): 16 s on 16 vCPUs (AMD EPYC).", "Our DFT code, r²SCAN single point with band energies, 4 runs (20 atoms): from 13 s (36 k-points, bands at 4 k-points) to 28 s (18 k-points, bands at 45 k-points) on 16 vCPUs (AMD EPYC), summing to 90 s.", "Our DFT code, HSE06 single point with band energies (20 atoms, 18 k-points, bands at 3 k-points): 6.2 min on 32 vCPUs (AMD EPYC).", "Our DFT code, r²SCAN DFPT Γ-point phonons, permittivity and Born charges with their ground state (20 atoms, 36 k-points, 256-point k-mesh for the field's response in a reduced basis): 54 min on 16 vCPUs (AMD EPYC).", "Our DFT code, r²SCAN DFPT permittivity and Born charges with their ground state (20 atoms, 140 k-points, further k-points of its own for the field's response): 6.6 min on 16 vCPUs (AMD EPYC).", "pydefect, finite-size charge corrections, 13 runs: 2 to 4 s each on 4 vCPUs (Intel Xeon), summing to 29 s.", "Its runs, timed or not, include those on the perfect crystal, and the semilocal search for the defect's structures."]}}